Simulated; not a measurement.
{"formula": "V12Ga3P", "space_group": "Pmmm", "property": "Bader charges", "method": {"name": "r²SCAN, with Bader's analysis of the density", "program": "our DFT code", "known_error": "In our tests on over 100 crystals, our DFT code's and VASP's mean charges of an element differed by 0.01 e in the median, and by about 0.3 e at most, in perchlorates, where our DFT code's match a calculation with all the electrons."}, "notes": ["Sites are numbered by element in the order of the structure's list, and are given only where an element's atoms differ by 0.05 e or more.", "A Bader charge is not an oxidation state: in a salt it's usually smaller, and in an alloy it also counts how the atoms share the space.", "Our own script averages the atoms' charges, and gives any maximum of the density on a bond between two like atoms of a non-metal or metalloid to those atoms.", "Electrons between the atoms, as in an electride, count as an atom's unless the density has a maximum there.", "The remaining notes are on the crystal's structure and ground state.", "r²SCAN can give a metal moments that are too large, or that the real one lacks, and can choose the wrong order."], "caution": "The crystal's structure or ground state is in some doubt; see the notes after the results.", "structure": {"cell": {"a": 4.727, "b": 4.729, "c": 9.521}, "sites": [["V", "2i", 0.249, 0, 0], ["V", "2j", 0.2592, 0, 0.5], ["V", "2r", 0, 0.5, 0.1257], ["V", "2r", 0, 0.5, 0.3782], ["V", "4v", 0.5, 0.2551, 0.2611], ["Ga", "1f", 0.5, 0.5, 0], ["Ga", "2q", 0, 0, 0.2529], ["P", "1h", 0.5, 0.5, 0.5]], "relaxed_in": "r²SCAN", "starting_structure": "a calculated one from the Alexandria database"}, "values": {"mean_charges_e": {"V": 0.44, "Ga": -1.19, "P": -1.67}, "charges_of_unlike_sites_e": {"V1": 0.38, "V2": 0.48, "V3": 0.44, "V4": 0.45, "V5": 0.43}, "mean_basin_volumes_Å3": {"V": 11.9, "Ga": 17.3, "P": 17.7}}, "ground_state": {"method": "r²SCAN", "program": "our DFT code", "energy_above_hull_meV_per_atom": 46, "magnetic_order": "antiferromagnetic", "kind_of_order_is_decided_in_this_method": false}, "notes_on_the_results": {"notes": ["The remaining notes are on the crystal's structure and ground state.", "The magnetic order is undecided, since the lowest states are too close to rank with confidence.", "In its magnetic order, a distortion strains the crystal by up to 0.4% and shifts atoms by up to 0.07 Å, which is averaged out in the structure that is given."]}, "run_times": {"this_property": ["Our DFT code, r²SCAN single point with Bader charges (16 atoms, 512 k-points, spin-polarised): 5.2 min on 16 vCPUs (AMD EPYC)."]}}